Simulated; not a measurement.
{"formula": "KInNbCl6", "space_group": "P-31c", "property": "refractive index and optical absorption", "method": {"name": "r²SCAN+rVV10 by independent particles, moved to HSE06's gap, without excitons, local fields, phonons or spin–orbit coupling", "program": "dft", "known_error": "We have no test on magnets, and in our tests on 54 other crystals with direct gaps over 1.2 eV, it missed the refractive index measured below the gap by 3% on average."}, "notes": ["Spin–orbit coupling, which is left out, may change the gap and this spectrum.", "The onsets share the error of HSE06's gap. In our one test on a magnet of a 4d or 5d metal HSE06's gap was about 2 eV wider than the measured one, and in 44 magnetic insulators of 3d metals it missed by 0.7 eV on average.", "The remaining notes are on the crystal's structure and ground state.", "Without a U, the gap in r²SCAN+rVV10 of a compound with moments on an open d shell can be several times too narrow.", "r²SCAN+rVV10 can choose the wrong magnetic order, or give one to a crystal that really has none."], "caution": "Some of these results are doubtful; see the notes after them.", "structure": {"cell": {"a": 7.368, "c": 11.429}, "sites": [["K", "2b", 0, 0, 0], ["In", "2c", "1/3", "2/3", 0.25], ["Nb", "2d", "2/3", "1/3", 0.25], ["Cl", "12i", 0.0627, 0.3971, 0.6285]], "relaxed_in": "r²SCAN+rVV10", "starting_structure": "a calculated one from the Alexandria database"}, "values": {"refractive_index_at_long_wavelengths": 2.2, "electronic_permittivity": 4.82, "refractive_index_at_589_nm": 1.88, "refractive_index_at_589_nm_by_polarisation": {"across c": 1.89, "along c": 1.86}, "birefringence_at_long_wavelengths": 0.524, "birefringence_at_589_nm": 0.306, "abbe_number": null, "onset_of_direct_absorption_at_1_per_μm_eV": 1.3, "onset_above_band_gap_eV": 0.12, "onset_of_direct_absorption_at_10_per_μm_eV": 1.33, "direct_absorption_at_589_nm_per_μm": 0, "efficiency_of_an_ideal_solar_cell_0.5_μm_thick_by_direct_absorption_percent": 20.5}, "ground_state": {"method": "r²SCAN+rVV10", "program": "dft", "energy_above_hull_meV_per_atom": 106, "magnetic_order": "ferromagnetic", "kind_of_order_is_decided_in_this_method": false}, "notes_on_the_results": {"notes": ["Every transition is moved up by 0.94 eV, which makes the least direct gap 1.30 eV, as in HSE06. The band gap in HSE06 is 1.17 eV, and without phonons nothing is absorbed between the two.", "The transition across r²SCAN+rVV10's least direct gap, at L, is weak: its Kane energy 2|p|²/m is 0.04 eV, as a mean over polarisations (0.05 across c and 0.01 along c). No transition at that point up to 3.0 eV higher has a mean Kane energy of 1 eV. But absorption is strong just above that gap, so the transition across the least direct gap doesn't describe the edge.", "Up to 8 eV, the mean ε₂, smoothed by 0.1 eV, has 6 peaks, of which the lowest in energy and the most prominent are 6.0 at 1.4 eV, 3.4 at 2.8 eV, 3.7 at 3.2 eV and 3.3 at 6.5 eV.", "The mean index rises by 0.9220 from 656 to 486 nm, for an Abbe number of 1.0, which doesn't count, since the crystal absorbs at or near those wavelengths.", "Sunlight (AM1.5G) offers 41.3 mA/cm² above the band gap of 1.17 eV, of which a film 500 nm thick on a mirror, with no reflection at its front, absorbs 25.7 by direct transitions. With only the radiative loss of a perfect absorber with that gap, a film's efficiency would be 20.5%. That is as uncertain as the absorption near the edge.", "The shift exceeds the gap that it corrects, so the strength of the absorption near the edge is uncertain. Where that absorption is strong, the index is uncertain too, even at long wavelengths. In a magnet one shift for all transitions is crude, and those within an ion's own shell, which colour many such crystals, are missing. Its magnetic order, with its orbitals, has less symmetry than the given structure, and so adds to any difference between polarisations. Domains, or warmth, would average that part out.", "The order of its spins splits polarisations that the given structure makes alike, so the spread of the onsets is unsure, and the birefringence may owe something to that order.", "The remaining notes are on the crystal's structure and ground state.", "The magnetic order is undecided, since the lowest states are too close to rank with confidence.", "The gap depends on the order: in r²SCAN+rVV10 and on the same k-points, another state, with opposed spins and no net moment, has a gap that is 0.07 eV wider.", "A distortion to a lower symmetry strains the crystal by up to 0.9% and shifts atoms by up to 0.08 Å, which is averaged out in the structure that is given."]}, "run_times": {"this_property": ["HSE06 single point with band energies (18 atoms, 18 k-points, bands at 4 k-points, spin-polarised): 83 s on 16 vCPUs (Intel Xeon).", "r²SCAN+rVV10 single point with independent-particle optics (18 atoms, 75 k-points, 183 bands, k·p interpolation between the k-points, spin-polarised): 1.7 min on 16 vCPUs (Intel Xeon).", "r²SCAN+rVV10 single point with independent-particle optics (18 atoms, 75 k-points, 1 k-point for the optics, 34 empty bands, spin-polarised): 62 s on 16 vCPUs (Intel Xeon).", "Together these used 65 vCPU-minutes."]}}